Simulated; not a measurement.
{"subject": "Diffusion of one S adatom on bare AlN(10-10)", "series": ["Adatoms on bare AlN(10-10), in which the adatom changes", "S adatoms on bare faces of compounds and semiconductors, in which the substrate changes"], "substrate": "The cell has Al₄₈N₄₈ and one adatom, in 10.56 × 9.95 Å at 118°, and is 24.4 Å high. The slab was cut from the bulk crystal, with 4 bilayers and a bare, relaxed back. The lowest 2 are held. Its lattice constants are r²SCAN+rVV10's. The clean slab was relaxed in each semilocal method, also from one random shake, which found nothing lower by over 0.02 eV.", "method": {"r²SCAN+rVV10": "Plane-wave PAW in the DFT code, with a cutoff of 510 eV (the middle of a smooth one), 2 × 2 k-points centred on Γ, Gaussian smearing of 0.01 eV extrapolated to zero, and a dipole correction. Spin is collinear, with a free moment. Each site and saddle is converged to 0.03 eV/Å on DFT's own forces, and each saddle's DFT curvature along its path is negative or nearly zero, unless a doubt says otherwise. Forces had an SCF tolerance of 1e-6 eV an atom, which is looser than the default. Each energy had the default, and the program's search for lower electronic states.", "rev-vdW-DF2": "Converged in the same way in the same cell, with a cutoff of 510 eV. r²SCAN+rVV10's points didn't give its barriers, so it had a search of its own, from those paths.", "PBEsol": "Converged in the same way in the same cell, with a cutoff of 510 eV. r²SCAN+rVV10's points didn't give its barriers, so it had a search of its own, from those paths.", "HSE06+D3(BJ)": "Single points on r²SCAN+rVV10's structures, at 510 eV, with the search for lower electronic states. D3 has its published weights, under which its coefficients can jump along a path, so the barriers are HSE06's without it. Only each route's highest saddle was repeated.", "search": "The learned potential PET-MAD-S v1.6.0, corrected to this case's 54 r²SCAN+rVV10 points, proposed the structures. From 14 unlike places it found 4 sites and traced 9 paths between sites. Exchange with the surface's atoms isn't covered. Every energy here is DFT's, but which sites a saddle joins, and the stability of each point in other directions, rest on that corrected potential. Routes that stop at a minimum beneath the surface weren't sought.", "left_out": "The energies have no zero-point or thermal part, and no spin–orbit coupling. The cell is neutral, and the surface has no defects but those named."}, "known_errors": ["Against 87 measured barriers on flat faces, mostly of metals, r²SCAN+rVV10's median error is 26% (0.08 eV), more often too high than too low, which misses our mark of 20%. Between cases that share an adatom or a substrate and differ by over 0.1 eV, it has the right order in 169 of 186 pairs, with a mean error of 47% of the mean difference. The measurements have errors too, and those of different laboratories sometimes differ severalfold. Only 9 of them aren't on metals (Ge(001), Si(001), TiO2(110), graphene), and there the median error is 31% (0.09 eV), or 26% in PBEsol.", "Against 26 measured adsorption energies of metal atoms, nearly all on metals, r²SCAN+rVV10's median error is 26% (0.53 eV; always guessing the measured median gives 15%), and it binds too strongly in 21. That misses our mark of 10%.", "A harder search from other starts, begun on another potential, was made for 19 random cases of this sort (4 slower ones, on the less symmetric faces above all, had not ended, and may do worse). It changed 1 of 18 barriers by over 0.03 eV (+0.12 eV), and 3 more had a value in only one of the searches. Rearranged structures are only met by chance, and it met one over 0.1 eV below the usual search's lowest in 4 of those cases. In one its lowest site was 0.1 eV (3%) lower.", "Thicker or wider slabs of this sort weren't tried with an adatom."], "meanings": "An adsorption energy is from the clean slab and the free atom, and is negative where the atom binds. A barrier for hopping is the highest saddle on the lowest route that was found from the adatom's lowest site to a copy of it, less that site's energy. A structure counts as rearranged, and not as a site, if an atom of the slab has left its place, or if the adatom lies over 2 Å below where it would touch the slab from above (by covalent radii).", "doubts": ["Some of these results are doubtful; see the notes after them."], "energies_eV": {"barrier for hopping, in the easiest direction": {"r²SCAN+rVV10": 1.451, "rev-vdW-DF2": 1.436, "PBEsol": 1.558, "HSE06": 1.684}, "barrier for hopping, in any other direction": {"r²SCAN+rVV10": 1.479, "rev-vdW-DF2": 1.663, "PBEsol": 1.874, "HSE06": 1.684}, "adsorption energy": {"r²SCAN+rVV10": -3.579, "rev-vdW-DF2": -3.637, "PBEsol": -3.871, "HSE06+D3(BJ)": -3.721}}, "agreement_between_methods": ["The barrier for hopping spans 0.248 eV among these 4 methods, or 16% of their mean size.", "The adsorption energy spans 0.292 eV among these 4 methods, or 8% of their mean size.", "They agree on the sign of each energy that more than one of them gives."], "rates_per_second": {"about": "At 25, 100, 250 and 400 °C, for crossing one copy of that saddle from the site that its barrier counts from, by transition-state theory with no tunnelling or recrossing. Every method takes r²SCAN+rVV10's prefactors, which treat the adatom alone, on a held slab, as a quantum harmonic oscillator. The prefactors haven't been checked against measurements, and an error of 0.1 eV in a barrier changes a rate 49-fold at 25 °C and 5.6-fold at 400 °C.", "hopping, in the easiest direction": {"prefactor": "1.7e13, 1.6e13, 1.6e13, 1.5e13 (from vibrations of 4.7, 8.1 and 11.0 THz at the site, and 3.1 and 8.9 THz across the saddle)", "r²SCAN+rVV10": "5.1e-12, 4.1e-7, 1.6e-1, 2.1e2", "rev-vdW-DF2": "9.1e-12, 6.6e-7, 2.3e-1, 2.7e2", "PBEsol": "7.9e-14, 1.5e-8, 1.5e-2, 3.3e1", "HSE06": "5.8e-16, 2.9e-10, 9.4e-4, 3.8e0", "fastest_over_slowest": "1.6e4, 2.2e3, 2.4e2, 72"}, "hopping, in any other direction": {"prefactor": "3.5e13, 3.4e13, 3.3e13, 3.2e13 (from vibrations of 4.7, 8.1 and 11.0 THz at the site, and 1.4 and 9.6 THz across the saddle)", "r²SCAN+rVV10": "3.5e-12, 3.6e-7, 1.8e-1, 2.7e2", "rev-vdW-DF2": "2.7e-15, 1.2e-9, 3.1e-3, 1.1e1", "PBEsol": "7.4e-19, 1.7e-12, 2.9e-5, 3.0e-1", "HSE06": "1.2e-15, 6.1e-10, 2.0e-3, 7.9e0", "fastest_over_slowest": "4.8e6, 2.2e5, 6.4e3, 9.1e2"}}, "routes_in_r²SCAN+rVV10": {"barrier for hopping, in the easiest direction": "The route runs along [1-210]. On the corrected potential the route has 4 moves, of 1.8, 2.1, 2.1 and 1.8 Å, and advances by (-2.7, -1.5) Å.", "barrier for hopping, in any other direction": "The route runs across [1-210]. On the corrected potential the route has 3 moves, of 1.8, 2.1 and 2.4 Å, and advances by (2.3, -4.4) Å."}, "sites_and_saddles_in_r²SCAN+rVV10": {"lowest site": {"nearest_neighbours_A": "1 N at 1.83, 1 Al at 2.39", "height_over_the_clean_slab's_outermost_atom_A": 1.51, "most_displaced_atom_of_the_slab": "Al, by 0.28 Å", "adatom's_Bader_charge_e": -0.48, "adatom's_Hirshfeld_moment_muB": 0.0, "highest_filled_and_lowest_empty_level_at_the_sampled_k_points_from_the_vacuum_eV": {"r²SCAN+rVV10": [-5.64, -3.07], "HSE06+D3(BJ)": [-6.13, -2.81]}, "atoms_around_the_adatom_A": "S 0.00 0.00 0.00; N 0.52 -0.97 -1.47; Al -0.89 1.67 -1.47; Al 1.69 0.29 -2.32; Al -1.18 -1.25 -2.32; N -2.00 0.42 -2.40; N 0.76 1.90 -2.40; Al 1.38 -2.59 -1.66; N 3.31 0.40 -1.51; N -2.17 -2.52 -1.51; N -1.75 3.27 -1.47; Al 1.76 3.26 -1.71; Al -3.69 0.34 -1.71"}, "saddle of the hop in the easiest direction": {"energy_over_the_lowest_site_eV": 1.451, "nearest_neighbours_A": "1 Al at 2.25", "height_over_the_clean_slab's_outermost_atom_A": 1.88, "most_displaced_atom_of_the_slab": "Al, by 0.26 Å", "adatom's_Bader_charge_e": -0.82, "adatom's_Hirshfeld_moment_muB": 0.46, "highest_filled_and_lowest_empty_level_at_the_sampled_k_points_from_the_vacuum_eV": {"r²SCAN+rVV10": [-5.93, -5.11], "HSE06+D3(BJ)": [-6.26, -4.63]}, "adatom's_rough_share_of_the_motion_along_the_path": 0.74, "atoms_around_the_adatom_A": "S 0.00 0.00 0.00; Al -0.62 -0.98 -1.93; N -1.52 0.64 -2.06; Al 1.86 0.55 -1.91; N 0.98 -0.77 -2.84; N 1.13 2.19 -1.93; Al -0.46 2.00 -2.74; N -1.79 -2.22 -2.70; Al 1.86 -2.42 -2.69; N 0.73 -3.64 -1.91"}, "saddle of the hop in another direction": {"energy_over_the_lowest_site_eV": 1.479, "nearest_neighbours_A": "1 Al at 2.22", "height_over_the_clean_slab's_outermost_atom_A": 2.17, "most_displaced_atom_of_the_slab": "Al, by 0.31 Å", "adatom's_Bader_charge_e": -0.82, "adatom's_Hirshfeld_moment_muB": 0.8, "highest_filled_and_lowest_empty_level_at_the_sampled_k_points_from_the_vacuum_eV": {"r²SCAN+rVV10": [-6.25, -5.33], "HSE06+D3(BJ)": [-6.71, -4.85]}, "adatom's_rough_share_of_the_motion_along_the_path": 0.93, "atoms_around_the_adatom_A": "S 0.00 0.00 0.00; Al 0.33 0.54 -2.13; N -0.75 -0.65 -3.08; N -0.52 2.21 -2.36; Al -2.40 -0.73 -2.28; N 1.77 -2.08 -2.20; N 1.98 0.82 -3.00; Al 0.12 -2.31 -2.96; N -3.28 0.81 -2.16"}, "other site 1": {"energy_over_the_lowest_site_eV": 0.01, "nearest_neighbours_A": "1 N at 1.85, 1 Al at 2.18", "height_over_the_clean_slab's_outermost_atom_A": 1.69, "most_displaced_atom_of_the_slab": "Al, by 0.25 Å", "adatom's_Bader_charge_e": -0.54, "adatom's_Hirshfeld_moment_muB": 0.0, "highest_filled_and_lowest_empty_level_at_the_sampled_k_points_from_the_vacuum_eV": {"r²SCAN+rVV10": [-5.57, -3.1]}, "atoms_around_the_adatom_A": "S 0.00 0.00 0.00; N -0.28 0.52 -1.75; Al 0.62 -1.16 -1.73; Al 0.83 1.82 -2.49; Al -1.98 0.32 -2.49; N 2.26 -0.91 -2.55; N -0.50 -2.38 -2.55; N 2.44 2.02 -1.70; N -3.04 -0.91 -1.70; Al 3.25 0.46 -1.86; Al -2.19 -2.45 -1.86"}, "other site 2": {"energy_over_the_lowest_site_eV": 1.465, "nearest_neighbours_A": "1 Al at 2.20", "height_over_the_clean_slab's_outermost_atom_A": 2.19, "most_displaced_atom_of_the_slab": "Al, by 0.33 Å", "adatom's_Bader_charge_e": -0.85, "adatom's_Hirshfeld_moment_muB": 0.78, "highest_filled_and_lowest_empty_level_at_the_sampled_k_points_from_the_vacuum_eV": {"r²SCAN+rVV10": [-6.18, -5.43]}, "atoms_around_the_adatom_A": "S 0.00 0.00 0.00; Al -0.29 0.51 -2.12; N 1.12 -2.13 -2.22; N -1.17 2.15 -2.37; N 1.33 0.77 -3.06; N -1.41 -0.69 -3.06; Al 2.23 -0.88 -2.96; Al -0.54 -2.36 -2.96; Al 2.34 2.11 -2.35; Al -3.09 -0.79 -2.35"}}, "in_the_other_searches": {"rev-vdW-DF2": {"lowest site": {"nearest_neighbours_A": "1 N at 1.85, 1 Al at 2.39", "size_of_the_adatom's_moment_muB": 0.0}, "saddle of the easiest hop": {"nearest_neighbours_A": "1 Al at 2.28, 1 Al at 2.59", "size_of_the_adatom's_moment_muB": 0.07}}, "PBEsol": {"lowest site": {"nearest_neighbours_A": "1 N at 1.82, 1 Al at 2.39", "size_of_the_adatom's_moment_muB": 0.0}, "saddle of the easiest hop": {"nearest_neighbours_A": "1 Al at 2.29, 1 Al at 2.52", "size_of_the_adatom's_moment_muB": 0.04}}}, "clean_surface": {"band_edges_on_a_Γ_centred_2x2_mesh_from_the_vacuum_eV": {"r²SCAN+rVV10": [-5.83, -2.68], "HSE06+D3(BJ)": [-6.3, -2.43]}, "the_same_at_the_k_points_of_the_adatom's_runs,_which_can_miss_the_edges": {"r²SCAN+rVV10": [-5.83, -2.68], "HSE06+D3(BJ)": [-6.3, -2.43]}}, "free_atom": {"moment_muB": {"r²SCAN+rVV10": 2.0, "rev-vdW-DF2": 2.0, "PBEsol": 2.0, "HSE06+D3(BJ)": 2.0}}, "notes_on_the_results": {"doubts": ["For the other site 2, the program warned in r²SCAN+rVV10 of cancelled moments.", "In rev-vdW-DF2 and PBEsol the spin differs between a site and its saddle. The barrier assumes that it changes freely, and a crossing of the two states elsewhere on the path could lie higher."]}, "run_times": ["r²SCAN+rVV10 relaxation of a clean slab (96 atoms): 56 s on 16 vCPUs (AMD EPYC).", "search for sites and paths on the learned potential PET-MAD-S v1.6.0 (97 atoms): 176 s on 8 vCPUs (AMD EPYC).", "r²SCAN+rVV10 single points that steer the search in the DFT code, 7 runs (97 atoms): 68 to 327 s each on 16 vCPUs (AMD EPYC, AMD EPYC 9755, Intel Xeon, Intel Xeon 6975P-C).", "search for sites and paths on the learned potential PET-MAD-S v1.6.0, corrected to the DFT points so far, 12 runs (97 atoms): 247 to 979 s each on 8 vCPUs (AMD EPYC, Intel Xeon).", "r²SCAN+rVV10 points that settle a minimum, and its search for lower states, in the DFT code, 3 runs (97 atoms): 237 to 402 s each on 16 vCPUs (AMD EPYC, Intel Xeon).", "r²SCAN+rVV10 points that settle a saddle, and its search for lower states, in the DFT code, 4 runs (97 atoms): 383 to 953 s each on 16 vCPUs (AMD EPYC).", "r²SCAN+rVV10 single point of a clean slab, with the search for lower states, in the DFT code (96 atoms): 42 s on 16 vCPUs (AMD EPYC).", "r²SCAN+rVV10 states of a free atom in the DFT code (1 atoms): 369 s on 8 vCPUs (AMD EPYC).", "r²SCAN+rVV10 single point of a clean slab, for its band edges, in the DFT code (96 atoms): 10 s on one H200.", "r²SCAN+rVV10 single points for the adatom's vibrations in the DFT code, 3 runs (97 atoms): 110 to 231 s each on 16 vCPUs (AMD EPYC 9755, Intel Xeon 6975P-C).", "rev-vdW-DF2 relaxation of a clean slab, 2 runs (96 atoms): 24 to 69 s each on 16 vCPUs (AMD EPYC).", "rev-vdW-DF2 single point of a clean slab, with the search for lower states, in the DFT code (96 atoms): 47 s on 16 vCPUs (AMD EPYC).", "rev-vdW-DF2 states of a free atom in the DFT code (1 atoms): 233 s on 8 vCPUs (AMD EPYC 9755).", "rev-vdW-DF2 points that settle a minimum, and its search for lower states, in the DFT code, 2 runs (97 atoms): 68 to 121 s each on 16 vCPUs (AMD EPYC, Intel Xeon).", "rev-vdW-DF2 points that settle a saddle, and its search for lower states, in the DFT code, 3 runs (97 atoms): 126 to 538 s each on 16 vCPUs (AMD EPYC, Intel Xeon).", "rev-vdW-DF2 single points that steer the search in the DFT code, 4 runs (97 atoms): 101 to 354 s each on 16 vCPUs (AMD EPYC 9755, Intel Xeon, Intel Xeon 6975P-C).", "PBEsol relaxation of a clean slab, 2 runs (96 atoms): 17 to 50 s each on 16 vCPUs (AMD EPYC).", "PBEsol single point of a clean slab, with the search for lower states, in the DFT code (96 atoms): 44 s on 16 vCPUs (AMD EPYC).", "PBEsol states of a free atom in the DFT code (1 atoms): 117 s on 8 vCPUs (AMD EPYC).", "PBEsol points that settle a minimum, and its search for lower states, in the DFT code, 3 runs (97 atoms): 86 to 209 s each on 16 vCPUs (Intel Xeon).", "PBEsol points that settle a saddle, and its search for lower states, in the DFT code, 3 runs (97 atoms): 89 to 633 s each on 16 vCPUs (AMD EPYC, Intel Xeon).", "PBEsol single points that steer the search in the DFT code, 4 runs (97 atoms): 54 to 384 s each on 16 vCPUs (AMD EPYC, Intel Xeon).", "HSE06+D3(BJ) single point of a clean slab, with the search for lower states, in the DFT code (96 atoms): 28 s on one H100.", "HSE06+D3(BJ) states of a free atom in the DFT code (1 atoms): 164 s on 8 vCPUs (AMD EPYC).", "HSE06+D3(BJ) single point of a clean slab, for its band edges, in the DFT code (96 atoms): 8 s on one H100.", "HSE06+D3(BJ) single points, with the search for lower states, in the DFT code (97 atoms): 69 s on one H100."]}